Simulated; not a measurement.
{"formula": "NaLiTlBr3", "space_group": "P2_1/m", "property": "effective masses", "method": {"name": "r²SCAN+rVV10 without spin–orbit coupling or phonons, as the bare bands' conductivity masses, averaged over each edge's carriers at 300 K", "program": "The DFT code and BoltzTraP2 26.3.1", "known_error": "Without spin–orbit coupling, masses in compounds of Tl, Pb, Bi, Po or At can be far off, and in our tests on two lead chalcogenides were about four times the measured ones or more."}, "notes": ["A carrier's mass is the harmonic mean over directions.", "The distance to the next band is the least at one k-point, among the states within 0.1 eV of the edge.", "Spin–orbit coupling on its heavy atoms can change the masses markedly.", "Coordinates of k are in the reciprocal axes of the conventional cell.", "The remaining notes are on the crystal's structure and ground state.", "Without spin–orbit coupling, the gap in r²SCAN+rVV10 of a halide of Tl or Pb is typically about 10% too narrow.", "With spin–orbit coupling a gap in r²SCAN+rVV10 is usually too narrow, so it needn't be nearer the real one than the gap without."], "values": {"electron_mass_mₑ": 0.63, "electron_masses_by_direction_mₑ": {"along b": 0.44, "at 2° from [101]": 0.5, "at 7° from [10−1]": 2.1}, "electron_density_of_states_mass_mₑ": 0.75, "effective_density_of_conduction_states_at_300_K_per_cm3": 1.6e+19, "conduction_bottom_at": "zone-boundary point k = (0.5, 0, −0.5)", "distance_to_the_next_conduction_band_eV": 0.39, "hole_mass_mₑ": 1.7, "hole_masses_by_direction_mₑ": {"at 3° from a": 0.77, "along b": 2.7, "at 3° from the normal to the ab plane": 16}, "hole_density_of_states_mass_mₑ": 2.9, "effective_density_of_valence_states_at_300_K_per_cm3": 1.3e+20, "valence_top_at": "zone-boundary point k = (0.5, 0, −0.5)", "distance_to_the_next_valence_band_eV": 0.0}, "structure": {"cell": {"a": 8.769, "b": 4.318, "c": 9.519, "beta": 104.9}, "sites": [["Na", "2e", 0.1626, 0.25, 0.1362], ["Li", "2e", 0.594, 0.25, 0.6097], ["Tl", "2e", 0.7039, 0.25, 0.2284], ["Br", "2e", 0.0468, 0.25, 0.8238], ["Br", "2e", 0.3046, 0.25, 0.4672], ["Br", "2e", 0.607, 0.25, 0.8714]], "relaxed_in": "r²SCAN+rVV10", "starting_structure": "a calculated one from the Alexandria database"}, "ground_state": {"method": "r²SCAN+rVV10", "program": "dft", "energy_above_hull_meV_per_atom": 39, "magnetic_order": "none"}, "run_times": {"this_property": ["r²SCAN+rVV10 single point with band energies, 6 runs (12 atoms, 30 k-points): from 6 s (bands at 30 k-points) to 23 s (bands at 320 k-points) on 16 vCPUs, summing to 70 s.", "BoltzTraP2, band interpolation and Boltzmann transport (12 atoms, 4 bands, 585 irreducible k-points): 16 s on 4 vCPUs (AMD EPYC).", "Together these used 20 vCPU-minutes."]}}